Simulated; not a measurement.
{"formula": "RuSeS", "space_group": "Pmn2_1", "property": "Bader charges", "method": {"name": "r²SCAN, with Bader's analysis of the density", "program": "our DFT code", "known_error": "In our tests on over 100 crystals, our DFT code's and VASP's mean charges of an element differed by 0.01 e in the median, and by about 0.3 e at most, in perchlorates, where our DFT code's match a calculation with all the electrons."}, "notes": ["A Bader charge is not an oxidation state: in a salt it's usually smaller, and in an alloy it also counts how the atoms share the space.", "Our own script averages the atoms' charges, and gives any maximum of the density on a bond between two like atoms of a non-metal or metalloid to those atoms."], "caution": "The crystal's structure or ground state is in some doubt; see the notes after the results.", "values": {"mean_charges_e": {"Ru": 0.55, "Se": -0.12, "S": -0.44}, "mean_basin_volumes_Å3": {"Ru": 14.6, "Se": 18.7, "S": 17.3}}, "structure": {"cell": {"a": 3.67, "b": 4.741, "c": 5.819}, "sites": [["Ru", "2a", 0, 0.2365, 0], ["Se", "2a", 0, 0.4542, 0.3801], ["S", "2a", 0, 0.0464, 0.6253]], "relaxed_in": "r²SCAN", "starting_structure": "a calculated one from the Alexandria database"}, "ground_state": {"method": "r²SCAN", "program": "our DFT code", "energy_above_hull_meV_per_atom": 44, "magnetic_order": "none"}, "notes_on_the_results": {"notes": ["The remaining notes are on the crystal's structure and ground state.", "Another structure of this formula, one from the Materials Project in space group P2_13, lies 25 meV per atom below the crystal.", "At its size, the gap in r²SCAN is typically 20 to 40% too narrow, by our tests, and can be under half the real one."]}, "run_times": {"this_property": ["Our DFT code, r²SCAN single point with Bader charges (6 atoms, 400 k-points): 15 s on 4 vCPUs (AMD EPYC)."]}}